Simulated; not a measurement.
{"formula": "Ni2PdP", "space_group": "Cmcm", "property": "optical response and colour of a metal", "method": {"name": "r²SCAN", "program": "dft", "known_error": "In our tests on 21 metals, its reflectance near 633 nm missed the measured one by 4 percentage points in the median, but by 19 to 28 in copper, TiN and AuAl₂, and in an earlier test by 38 in VN."}, "notes": ["The spectrum is that of independent particles, without local fields or spin–orbit coupling. The free electrons' damping isn't calculated, but taken as 0.1 eV. The transitions between bands are smeared by 0.1 eV, and their lifetimes, which would smooth peaks and dips, are left out.", "A reflectance is a flat surface's at normal incidence, and the colour is that of its mirror reflection in daylight. They and ε are means over polarisations. The film is free-standing and has that mean ε, and the sunlight is AM1.5G. The sphere is far smaller than the wavelength, and a value for a range is a mean over photon energy.", "The lowest plasmon is taken as the first energy at which ε₁ rises through zero with an ε₂ under 2, or under 5 if that zero is sharp. The strongest peak of energy loss can lie far higher. Over 8 eV ε₁ often grazes zero, so the plasmon can be many eV wide, and another zero could have counted. Its energy hasn't been tested against measurement."], "structure": {"cell": {"a": 3.465, "b": 8.431, "c": 6.479}, "sites": [["Ni", "8f", 0, 0.1479, 0.0542], ["Pd", "4c", 0, 0.4466, 0.25], ["P", "4c", 0, 0.7299, 0.25]], "relaxed_in": "r²SCAN", "starting_structure": "a calculated one from the Materials Project"}, "values": {"unscreened_plasma_energy_of_free_electrons_eV": 4.33, "least_unscreened_plasma_energy_over_polarisations_eV": 3.57, "polarisation_of_plasmon_and_onset": "along b", "lowest_plasmon_eV": 20.68, "interband_onset_eV": null, "reflectance_percent": {"450 nm": 46, "550 nm": 50, "633 nm": 57, "650 nm": 58}, "permittivity_at_633_nm": {"ε1": -4.2, "ε2": 17}, "interband_ε2": {"0.5 eV": 40, "0.75 eV": 45, "1 eV": 35, "1.25 eV": 28, "1.5 eV": 28, "2 eV": 16, "3 eV": 11, "5 eV": 6.5}, "plasmonic_quality_−ε1/ε2_at_633_nm": 0.25, "colour_CIELAB": {"L*": 77, "a*": 4, "b*": 6, "C*": 7}, "sunlight_absorbed_by_an_opaque_piece_percent": 42, "daylight_through_a_10_nm_film_percent": 31, "width_of_hyperbolic_range_eV": 0.0, "absorption_of_a_small_sphere_in_water_um2_per_um3": {"400 to 700 nm": 19, "700 to 1350 nm": 5.1}, "mean_interband_ε2_from_800_to_2500_nm": 36}, "ground_state": {"method": "r²SCAN", "program": "dft", "energy_above_hull_meV_per_atom": 0, "magnetic_order": "none"}, "notes_on_the_results": {"notes": ["The free electrons' plasma energy is 4.33 eV (3.8 along a, 5.4 along b and 3.6 along c). The plasmon is given for light polarised along b, where the crystal conducts best. That polarisation's ε₁ first rises through zero at 2.29 eV, but with an ε₂ of 10 that is too damped to count as a plasmon. The lowest zero that is sharp, or has little loss, is the plasmon at 20.68 eV.", "For light polarised along b, the ε₂ of the transitions between bands is already over 1 at 0.3 eV, the lowest energy that is looked at, so no onset is given. A clear window, in which it stays under 1 just above the plasmon, is looked for only where the plasmon lies under 5 eV.", "At 633 nm, depending on the polarisation, it reflects 56% along a, 57% along b and 58% along c, a contrast of 2 points.", "The absorption of a small sphere of it in water has no strong, clear peak between 0.5 and 5 eV, but rises to 63 μm² per μm³ by 5 eV. The sphere's plasmon needs ε₁ near −3.5 and a small ε₂.", "From 3.30 eV to 5.18 eV, ε₁ is negative for one polarisation and positive for another, and that is the widest of several such stretches. But to count as hyperbolic it has to be larger in size than ε₂ in both, and no such range is 0.05 eV wide. Within that stretch it comes nearest at 3.72 eV, where ε is −1.5 + 9.5i along a, 1.4 + 9.7i along b and −0.08 + 9.3i along c."]}, "run_times": {"this_property": ["r²SCAN single point with independent-particle optics (8 atoms, 600 k-points, 300-point k-mesh for the optics, 123 bands, k·p interpolation between the k-points): 1.7 min on 4 vCPUs (AMD EPYC)."]}}